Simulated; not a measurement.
{"formula": "MgZn2F6", "space_group": "P-31m", "property": "phonon spectrum", "method": {"name": "harmonic phonons by finite displacements in r²SCAN", "program": "The DFT code for the forces and phonopy 4.13 for the interpolation, with our own scripts for the force constants and sums", "known_error": "In our tests of r²SCAN on insulators without moments, the highest optical frequency at Γ, without any longitudinal shift, was typically 1.3% from the measured one (91 crystals) and the entropy at 298 K 1.2% (62), with nine in ten within about 6 and 4%, but one soft polar mode was 30% too low."}, "notes": ["The force constants are from frozen waves at 8 distinct wavevectors, on a superlattice that is at least 13 Å across.", "The LO–TO splitting is from Born charges and ε∞ found by perturbation theory with r²SCAN.", "The optical frequencies at Γ are without the shift of the longitudinal modes.", "The sums over the modes are given whether or not the crystal survives to each temperature, and leave out anharmonicity and thermal expansion.", "An instability between the calculated wavevectors could be missed, as could a weak one to a uniform strain.", "The Debye temperature is that of a Debye spectrum with the same mean frequency, and can lie far from the usual one, which rests on the sound waves.", "The dispersion's lines are in the reciprocal axes of the conventional cell, and run from Γ up to the wave that doubles the primitive cell. A point with * is interpolated, which is least sure for the lowest branches, and can make a real mode imaginary. At ζ = 0 the longitudinal modes have their shift for that direction.", "The remaining notes are on the crystal's structure and ground state.", "The gap of a halide in r²SCAN is typically 25 to 35% too narrow, by our tests."], "structure": {"cell": {"a": 5.097, "c": 4.436}, "sites": [["Mg", "1a", 0, 0, 0], ["Zn", "2d", "1/3", "2/3", 0.5], ["F", "6k", 0.3277, 0, 0.2547]], "relaxed_in": "r²SCAN", "starting_structure": "a calculated one, made by putting other elements into a structure from the Materials Project or the Crystallography Open Database and relaxing it with the learned potential PET-OMat"}, "values": {"has_imaginary_modes": false, "highest_frequency_cm-1": 534, "optical_frequencies_at_gamma_cm-1": [80, 178, 182, 182, 206, 206, 233, 233, 287, 287, 296, 306, 306, 315, 325, 327, 327, 386, 387, 387, 402, 402, 409, 481], "highest_longitudinal_frequency_at_gamma_cm-1": 534, "frequencies_at_zone_boundary_cm-1": {"L": [76, 102, 116, 136, 140, 159, 176, 179, 200, 215, 237, 267, 268, 273, 278, 312, 349, 350, 352, 369, 371, 388, 391, 404, 453, 464, 472], "M": [92, 103, 111, 132, 140, 177, 180, 187, 212, 213, 218, 243, 272, 274, 283, 323, 326, 338, 338, 354, 359, 396, 401, 432, 439, 483, 513], "A": [106, 109, 109, 139, 144, 144, 192, 192, 218, 218, 240, 240, 255, 264, 301, 301, 312, 336, 336, 346, 360, 360, 391, 448, 448, 486, 523]}, "dispersion_cm-1": {"(ζ, 0, 0)": {"ζ = 0": [0, 0, 0, 80, 178, 182, 182, 206, 233, 233, 238, 287, 287, 296, 306, 306, 315, 325, 327, 349, 386, 387, 402, 402, 409, 481, 534], "ζ = 1/4*": [56, 65, 93, 111, 167, 170, 178, 203, 206, 218, 241, 271, 274, 288, 289, 311, 324, 333, 346, 356, 359, 390, 397, 424, 426, 481, 525], "ζ = 1/2": [92, 103, 111, 132, 140, 177, 180, 187, 212, 213, 218, 243, 272, 274, 283, 323, 326, 338, 338, 354, 359, 396, 401, 432, 439, 483, 513]}, "(ζ, ζ, 0)": {"ζ = 0": [0, 0, 0, 80, 178, 182, 182, 206, 233, 233, 238, 287, 287, 296, 306, 306, 315, 325, 327, 349, 386, 387, 402, 402, 409, 481, 534], "ζ = 1/3*": [87, 110, 110, 130, 130, 168, 179, 179, 222, 222, 228, 238, 274, 284, 284, 285, 333, 333, 337, 361, 361, 398, 408, 408, 484, 487, 487], "ζ = 1/2": [92, 103, 111, 132, 140, 177, 180, 187, 212, 213, 218, 243, 272, 274, 283, 323, 326, 338, 338, 354, 359, 396, 401, 432, 439, 483, 513]}, "(0, 0, ζ)": {"ζ = 0": [0, 0, 0, 80, 182, 182, 206, 206, 230, 233, 233, 287, 287, 296, 306, 306, 316, 325, 327, 327, 387, 387, 402, 402, 409, 481, 531], "ζ = 1/4*": [66, 66, 93, 94, 165, 165, 206, 206, 223, 223, 244, 257, 257, 278, 314, 314, 318, 330, 330, 333, 361, 361, 402, 434, 434, 484, 526], "ζ = 1/2": [106, 109, 109, 139, 144, 144, 192, 192, 218, 218, 240, 240, 255, 264, 301, 301, 312, 336, 336, 346, 360, 360, 391, 448, 448, 486, 523]}}, "density_of_states": {"bin_width_cm-1": 40, "percent_of_modes": [0, 2, 10, 7, 11, 11, 9, 9, 14, 11, 6, 6, 4, 0]}, "mean_frequency_cm-1": 278, "mean_frequency_by_element_cm-1": {"Mg": 322, "Zn": 191, "F": 300}, "debye_temperature_of_the_mean_frequency_K": 533, "widest_gap_cm-1": 0, "zero_point_energy_meV_per_atom": 51.7, "vibrational_free_energy_meV_per_atom": {"50 K": 52, "100 K": 50, "200 K": 40, "298 K": 21, "600 K": -77, "1000 K": -264}, "vibrational_entropy_J_per_K_mol_atoms": {"50 K": 1.2, "100 K": 5.2, "200 K": 14.6, "298 K": 22.5, "600 K": 38.4, "1000 K": 50.8}, "isochoric_heat_capacity_J_per_K_mol_atoms": {"50 K": 3.0, "100 K": 9.3, "200 K": 17.8, "298 K": 21.2, "600 K": 23.9, "1000 K": 24.6}, "isochoric_specific_heat_at_298_K_J_per_g_K": 0.708, "mean_on_site_force_constant_N_per_m": {"Mg": 163, "Zn": 185, "F": 114}, "rms_displacement_along_one_axis_at_298_K_Å": {"Mg": 0.08, "Zn": 0.086, "F": 0.096}, "rms_displacement_along_one_axis_at_0_K_Å": {"Mg": 0.051, "Zn": 0.043, "F": 0.06}, "rms_displacement_by_axis_at_298_K_Å": {"Mg": {"c": 0.078, "perpendicular to c": 0.081}, "Zn": {"c": 0.099, "perpendicular to c": 0.079}, "F": {"c": 0.098, "perpendicular to c": 0.094}}}, "ground_state": {"method": "r²SCAN", "program": "dft", "energy_above_hull_meV_per_atom": 32, "magnetic_order": "none"}, "notes_on_the_results": {"notes": ["The zone's boundary is listed only where a wave doubles the cell. The softest mode there has 68% of its kinetic energy on Zn and 23% on F. Zn moves furthest.", "The spectrum has no gap wider than 6 cm⁻¹.", "The remaining notes are on the crystal's structure and ground state.", "Another structure of this formula, one from Alexandria in space group P4_2/mnm, lies 30 meV per atom below the crystal."]}, "run_times": {"this_property": ["r²SCAN single point, 35 runs: from 6 s (9 atoms, 96 k-points) to 34 s (27 atoms, 32 k-points) on 4 vCPUs, summing to 9.5 min.", "r²SCAN single point, 19 runs (54 atoms, 16 k-points): 7 to 16 s each on 16 vCPUs, summing to 3.2 min.", "r²SCAN DFPT permittivity and Born charges with their ground state (9 atoms, 96 k-points, further k-points of its own for the field's response): 16 s on 4 vCPUs (Intel Xeon).", "phonopy, phonon spectrum and thermal properties from given force constants (9 atoms): 3 s on 4 vCPUs (Intel Xeon).", "phonopy, phonon density of states from given force constants (9 atoms): 2 s on 4 vCPUs (Intel Xeon).", "phonopy, phonon dispersion from given force constants (9 atoms): 2 s on 4 vCPUs (Intel Xeon).", "Together these used 91 vCPU-minutes."]}}